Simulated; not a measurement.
{"formula": "Gd3CuSnS7", "space_group": "P6_3", "property": "electronic permittivity and Born charges", "method": {"name": "HSE06 perturbation theory, with the ions held, on the structure from r²SCAN, in its magnetic order and averaged over that order's domains", "program": "dft", "known_error": "In our tests of HSE06 on 15 magnetic insulators, beside four in which it gave no value or didn't finish, the electronic permittivity was typically 6% from the measured one, and no crystal's mean error was much over 10%, except in two compounds of Eu, whose values were 20 and 51% too high."}, "notes": ["The indices and the reflectance, at normal incidence, hold well below the gap and above the vibrations, and the polarisability is by Clausius and Mossotti's relation. A single permittivity is a mean over directions, and the single index and the reflectance follow from the mean electronic permittivity. The principal indices are listed lowest first, and the birefringence is their spread.", "Tensors have x along a and y in the plane of a and b, and a Born tensor is that of the atom at its site's listed position, with a row for each direction of the field. An element's sites are numbered in the structure's order.", "The structure's stability wasn't tested in HSE06.", "The values leave out spin–orbit coupling.", "The remaining notes are on the crystal's structure and ground state.", "The gap in r²SCAN is typically 20 to 30% too narrow, by our tests.", "r²SCAN can choose the wrong magnetic order, or give one to a crystal that really has none."], "caution": "The crystal's structure or ground state is in some doubt; see the notes after the results.", "structure": {"cell": {"a": 9.825, "c": 6.261}, "sites": [["Gd", "6c", 0.151, 0.3601, 0], ["Cu", "2a", 0, 0, 0.1086], ["Sn", "2b", "1/3", "2/3", 0.4331], ["S", "2b", "1/3", "2/3", 0.8132], ["S", "6c", 0.0836, 0.5622, 0.2573], ["S", "6c", 0.1133, 0.2588, 0.5777]], "relaxed_in": "r²SCAN", "starting_structure": "a calculated one from the Materials Project"}, "values": {"electronic_permittivity": 6.67, "refractive_index": 2.58, "principal_refractive_indices": [2.568, 2.59, 2.59], "birefringence": 0.022, "reflectance_below_the_gap": 0.195, "electronic_polarisability_Å3_per_formula_unit": 40.9, "electronic_permittivity_tensor": [[6.71, 0, 0], [0, 6.71, 0], [0, 0, 6.59]], "born_charges_e": [{"site": "Gd", "mean": 4.08, "tensor": [[3.56, -0.09, 0.21], [0.01, 4.89, 0.39], [0.11, -0.23, 3.8]]}, {"site": "Cu", "mean": 0.29, "tensor": [[0.32, -0.03, 0], [0.03, 0.32, 0], [0, 0, 0.24]]}, {"site": "Sn", "mean": 3.35, "tensor": [[3.23, 0.11, 0], [-0.11, 3.23, 0], [0, 0, 3.59]]}, {"site": "S1", "mean": -2.27, "tensor": [[-2.14, -0.05, 0], [0.05, -2.14, 0], [0, 0, -2.53]]}, {"site": "S2", "mean": -2.22, "tensor": [[-2.4, 0.18, 0.12], [0.21, -2.29, -0.11], [0.4, -0.02, -1.95]]}, {"site": "S3", "mean": -2.32, "tensor": [[-2.95, -0.04, 0.12], [-0.17, -1.75, -0.34], [0.09, -0.24, -2.28]]}]}, "ground_state": {"method": "r²SCAN", "program": "dft", "energy_above_hull_meV_per_atom": 0, "magnetic_order": "ferrimagnetic", "kind_of_order_is_decided_in_this_method": false}, "notes_on_the_results": {"notes": ["The remaining notes are on the crystal's structure and ground state.", "The magnetic order is undecided, since the lowest states are too close to rank with confidence."]}, "run_times": {"this_property": ["HSE06 single point (24 atoms, 12 k-points, spin-polarised): 70 s on 16 vCPUs (AMD EPYC).", "HSE06 DFPT permittivity and Born charges with their ground state (24 atoms, 12 k-points, further k-points of its own for the field's response, spin-polarised): 19 min on 32 vCPUs (Intel Xeon).", "Together these used 11 vCPU-hours."]}}